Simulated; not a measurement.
{"formula": "NaP", "space_group": "P2_12_12_1", "property": "lattice thermal conductivity", "of": {"temperature_K": 300}, "method": {"name": "the phonons' Boltzmann equation with three-phonon, four-phonon and isotope scattering, and wave-like tunnelling between branches, on forces from r²SCAN", "program": "The DFT code, phono3py 4.13 and FourPhonon 1.3, with our own scripts for the force constants", "known_error": "In our test of r²SCAN near 300 K on 7 crystals with such strongly damped phonons, it was typically a factor of 1.4 from the measured value, and mostly too low."}, "notes": ["The conductivity is a mean over directions, for the perfect lattice as it is at 0 K, whether or not that survives to this temperature.", "The force constants were fitted to the forces in 86 randomly displaced supercells, with Born charges found by perturbation theory with r²SCAN.", "The strongest bonds set the cubic forces' share, which says little of a loosely held atom.", "The carriers' medians are weighted by the heat that each mode carries, and that of the free path needn't be the product of the other two. These medians follow whichever modes still carry the heat, so more scattering can raise them.", "Branches are counted from the lowest at each wavevector.", "The phonons' mesh has 495 wavevectors, and a listed mode's share of the heat is that of all its equivalent wavevectors together. The modes nearest Γ also stand for the longer waves that the mesh misses, so their shares, and those of the lowest frequencies, depend on the mesh. The four-phonon rates are sampled at random, so the lifetime and share of a mode that is scattered mostly that way can be far off.", "Tunnelling between branches is in the conductivity, and is left out of the shares of the heat and of the medians.", "An element's sites are numbered in the order in which the structure lists them.", "Wavevectors q are in the reciprocal axes of the conventional cell.", "The remaining notes are on the crystal's structure and ground state.", "The gap in r²SCAN is typically 20 to 30% too narrow, by our tests."], "caution": "Some of these results are doubtful; see the notes after them.", "values": {"conductivity_W_per_m_K": 1.0, "conductivity_by_axis_W_per_m_K": {"a": 1.4, "b": 0.88, "c": 0.92}, "isotopically_pure_conductivity_W_per_m_K": 1.0, "conductivity_in_100_nm_grains_W_per_m_K": 0.93, "conductivity_by_axis_within_one_100_nm_grain_W_per_m_K": {"a": 1.2, "b": 0.77, "c": 0.8}, "frequency_below_which_heat_is_carried_in_100_nm_grains_cm-1": {"50%": 53, "90%": 155}, "percent_of_heat_by_the_lowest_three_branches_in_100_nm_grains": 59, "lattice_thermal_diffusivity_mm2_per_s": 0.59, "isochoric_heat_capacity_MJ_per_m3_K": 1.78, "heat_carriers": {"median_free_path_nm": 5.9, "median_speed_km_per_s": 2.1, "median_lifetime_ps": 2.8, "percent_of_heat_capacity_that_carries_half_the_heat": 1.0}, "frequency_below_which_heat_is_carried_cm-1": {"50%": 44, "90%": 143}, "percent_of_heat_by_frequency_cm-1": {"0 to 20": 8, "20 to 40": 39, "40 to 60": 15, "60 to 80": 13, "80 to 100": 8, "100 to 120": 5, "120 to 140": 3, "140 to 160": 3, "160 to 180": 3, "180 to 200": 1, "over 200": 4}, "percent_of_heat_by_branch": {"1": 17, "2": 26, "3": 22, "4": 5, "5": 4, "6": 3, "7 to 48": 23}, "modes_that_carry_the_most_heat": [{"branch": 3, "at": "q = (0, 1/9, 0)", "equivalent_wavevectors": 2, "frequency_cm-1": 29, "speed_km_per_s": 4.6, "lifetime_ps": 14, "percent_of_heat": 3.7}, {"branch": 3, "at": "q = (1/11, 0, 0)", "equivalent_wavevectors": 2, "frequency_cm-1": 29, "speed_km_per_s": 5.2, "lifetime_ps": 13, "percent_of_heat": 3.6}, {"branch": 2, "at": "q = (0, 0, 1/5)", "equivalent_wavevectors": 2, "frequency_cm-1": 22, "speed_km_per_s": 3.3, "lifetime_ps": 21, "percent_of_heat": 3.1}, {"branch": 2, "at": "q = (1/11, 1/9, 1/5)", "equivalent_wavevectors": 8, "frequency_cm-1": 29, "speed_km_per_s": 2.9, "lifetime_ps": 8.8, "percent_of_heat": 2.8}, {"branch": 2, "at": "q = (1/11, 0, 0)", "equivalent_wavevectors": 2, "frequency_cm-1": 18, "speed_km_per_s": 3.3, "lifetime_ps": 24, "percent_of_heat": 2.7}, {"branch": 3, "at": "q = (0, 0, 1/5)", "equivalent_wavevectors": 2, "frequency_cm-1": 31, "speed_km_per_s": 4.3, "lifetime_ps": 8.9, "percent_of_heat": 2.2}, {"branch": 2, "at": "q = (1/11, 1/9, 0)", "equivalent_wavevectors": 4, "frequency_cm-1": 23, "speed_km_per_s": 2.8, "lifetime_ps": 12, "percent_of_heat": 1.8}, {"branch": 2, "at": "q = (1/11, 0, 1/5)", "equivalent_wavevectors": 4, "frequency_cm-1": 24, "speed_km_per_s": 2.8, "lifetime_ps": 11, "percent_of_heat": 1.8}], "heat_capacity_weighted_anharmonic_linewidth_percent_of_frequency": 4.7, "cubic_forces_at_classical_thermal_displacements_percent_of_harmonic": 26, "four_phonon_percent_of_heat_carrying_phonons_scattering": 15, "tunnelling_percent_of_conductivity": 27}, "structure": {"cell": {"a": 5.605, "b": 6.02, "c": 10.084}, "sites": [["Na", "4a", 0.1149, 0.1125, 0.4185], ["Na", "4a", 0.1557, 0.3349, 0.7843], ["P", "4a", 0.1121, 0.5566, 0.5338], ["P", "4a", 0.1543, 0.1798, 0.1166]], "relaxed_in": "r²SCAN", "starting_structure": "a measured one from the Crystallography Open Database"}, "ground_state": {"method": "r²SCAN", "program": "dft", "energy_above_hull_meV_per_atom": 0, "magnetic_order": "none"}, "notes_on_the_results": {"notes": ["The conductivity would be 15% higher without four-phonon scattering, and unchanged in the relaxation-time approximation.", "Our own correction for the longest sound waves, which phono3py's mesh samples poorly, gives 10% of the conductivity.", "The grains' walls are taken to scatter every phonon. The conductivity in grains includes 0.29 W/(m K) of tunnelling, which was calculated again with the walls' scattering added to the modes' widths. The values by axis within one grain include tunnelling.", "Tunnelling isn't calculated again for the mean values without four-phonon scattering and with one isotope of each element, but is held at 0.28 W/(m K).", "By the fitted force constants, the lowest optical mode at Γ is 51 cm⁻¹, moving the atoms mostly along b, with 59% of its kinetic energy on P (31% on P2 and 28% on P1) and 41% on Na (24% on Na1 and 17% on Na2); and the lowest mode of the waves that double the cell, at q = (0, 1/2, 1/2), is 33 cm⁻¹, with 53% of its kinetic energy on Na (39% on Na2 and 14% on Na1) and 47% on P (25% on P2 and 22% on P1). Under 40 cm⁻¹ the fit can be off by tens of cm⁻¹, and can hide a weak instability. A mode can be low because its atoms are heavy, so these shares needn't show which atom is held most loosely.", "At 300 K its phonons are strongly damped. Heat then also shifts their frequencies, which is left out, and can change the value by a third or more.", "A separate calculation of its harmonic spectrum, by frozen waves, found no imaginary mode at its own wavevectors."]}, "run_times": {"this_property": ["Drawing of randomly displaced supercells: 1 s on 4 vCPUs (AMD EPYC).", "r²SCAN single point, 90 runs: from 5 s (48 atoms, 6 k-points) to 19 s (80 atoms, 2×2×2 k-mesh) on 16 vCPUs (AMD EPYC), summing to 17 min.", "r²SCAN DFPT permittivity and Born charges with their ground state (16 atoms, 64 k-points, further k-points of its own for the field's response): 32 s on 16 vCPUs (AMD EPYC).", "phono3py and FourPhonon, phonon Boltzmann transport with three-phonon scattering and randomly sampled four-phonon processes, after a fit of force constants to given forces (16 atoms, 495 three-phonon q-points): 5.4 min on 16 vCPUs (AMD EPYC).", "Together these used 6.2 vCPU-hours."]}}